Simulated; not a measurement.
{"formula": "MoO3", "space_group": "P6_3/m", "property": "point defect", "of": {"defect": "Ta on Mo's site"}, "method": {"name": "HSE06 supercell at one k-point, with the atoms held where r²SCAN left them after a search in PBEsol, and corrected for its size", "program": "VASP 6.6.1, with our DFT code for the band gap and the permittivities, and pydefect 0.10.1 for the correction"}, "notes": ["Charges from +3 to −1 were calculated, in a supercell of 72 atoms whose images lie 10.7 Å apart. There, at one mean-value k-point, away from Γ, VASP relaxed 15 defect structures with PBEsol, and then, with r²SCAN, the best at each charge that the defect held. A relaxation stops, often at its first step in the second functional, once it is predicted to gain under 4 meV more in the first or 8 meV in the second, and that gain is counted. One that runs out of steps may have up to 50 meV left. The size correction (after Kumagai and Oba) uses a static permittivity of 7.7 to 15.1 by axis.", "VASP then ran HSE06 on five of the defect's structures and on the perfect cell, with the atoms held. Those are the states that were stable in r²SCAN or might become so, with any other spin that lay lowest in PBEsol but that neither of the two could hold, and the hybrid hasn't tested any other charge. The valence-band top is the perfect cell's highest level, moved by r²SCAN's step from its k-point to the true top, and the gap of 4.3 eV is HSE06's by our DFT code.", "Spin–orbit coupling is left out, though it is strong in the 5d shell of Ta, so any level or spin that involves that shell is less sure.", "The remaining notes are on the crystal's structure and ground state.", "In a wide-gap oxide of Ti, V, Nb, Ta, Mo or W, the gap in r²SCAN is typically 0 to 15% below the measured edge of absorption, by our tests."], "caution": "Some of these results are doubtful; see the notes after them.", "values": {"stable_charges": null, "transition_levels": null}, "structure": {"cell": {"a": 10.745, "c": 3.692}, "sites": [["Mo", "6h", 0.1086, 0.461, 0.25], ["O", "6h", 0.0141, 0.2818, 0.25], ["O", "6h", 0.2153, 0.7155, 0.25], ["O", "6h", 0.5013, 0.422, 0.25]], "relaxed_in": "r²SCAN", "starting_structure": "a calculated one from the Open Quantum Materials Database"}, "ground_state": {"method": "r²SCAN", "program": "our DFT code", "energy_above_hull_meV_per_atom": 45, "magnetic_order": "none"}, "notes_on_the_results": {"notes": ["Its levels in HSE06 aren't settled, since not every run finished soundly.", "Counting from the valence-band top, the study from r²SCAN's energies, in the same gap, has (+2/+1) at 1.24 eV; (+1/0) at 1.68 eV; (0/−1) at 1.96 eV.", "These further numbers aren't settled. By HSE06's own states, at +2, +1, 0 and −1, (+2/+1) lies 1.26 eV above the valence-band top, (+1/0) lies 1.90 eV above the valence-band top and (0/−1) lies 2.02 eV above the valence-band top.", "The remaining notes are on the crystal's structure and ground state.", "The crystal lies 45 meV per atom above another structure of this formula, one from the Materials Project in space group P2_1/c.", "Another structure of this formula, a measured one (COD 9014987) in space group Pnma, lies 17 meV per atom below the crystal."], "on_the_method": {"known_error": "Only two deep acceptors' levels were checked, which were 0.06 and 0.13 eV deeper than measured."}}, "run_times": {"this_property": ["Our DFT code, r²SCAN single point (24 atoms, 54 k-points): 16 s on 4 vCPUs (Intel Xeon).", "Our DFT code, HSE06 single point with band energies, 2 runs (24 atoms, 20 k-points): 56 s (bands at 1 k-point) and 1.8 min (bands at 2 k-points) on 16 vCPUs (Intel Xeon).", "Our DFT code, r²SCAN single point with band energies (24 atoms, 72 k-points, bands at 4 k-points): 12 s on 4 vCPUs (Intel Xeon).", "Our DFT code, r²SCAN DFPT Γ-point phonons, permittivity and Born charges with their ground state (24 atoms, 54 k-points, further k-points of its own for the field's response): 58 s on 16 vCPUs (AMD EPYC).", "pydefect, finite-size charge corrections, 19 runs: 2 to 4 s each on 4 vCPUs (Intel Xeon), summing to 46 s.", "Its runs, timed or not, include those on the perfect crystal, and the semilocal search for the defect's structures."]}}